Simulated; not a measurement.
{"series": "XPS lines: one dangling bond's passivants (at H91, a dangling bond on Si, backed by three N) in a stack of SiO₂ on Si₃N₄, by the passivant", "what_changes": "the passivant. The atom with the hole differs too, as each member says", "about": "These values are gathered from the members' own records, and the series may have further members that aren't given here. A pair of members is compared in the methods that have both. The methods disagree on it if two put it in opposite orders, each by more than any stated margin, and it's otherwise too close to tell if one is within that margin. Signs are counted likewise. A percentage is null where the mean size is within the margin. Agreement between methods doesn't show that they're right.", "quantities": [{"quantity": "the change that the defect makes in an atom's N 1s binding energy, in eV, with the defect in charge 0", "methods_and_checks": ["XPS binding energies by ΔSCF in VASP 6.6.1, with plane waves to 420 eV and PAW potentials, in the screened hybrid HSE06, the meta-GGA r²SCAN and the GGA PBEsol, each self-consistent. A binding energy is the total energy with one core electron taken from one atom, less the ground state's, with the atoms held. The valence electrons relax about the hole. The hole is spherical and has no spin, and the other core electrons are frozen, so there are no multiplets, spin–orbit splittings, satellites or widths. The structures were relaxed beforehand in our DFT code's HSE06. The runs have the one k-point (¼, ¼, ¼). The electron leaves the cell, and the hole's periodic images are removed by this study's own solution of Komsa and Pasquarello's model, with the layers' calculated optical permittivities. That leaves a lone hole at its nearest interface, with the thick layer on each side going on for ever, and with any layer of under 8.5 Å between them as it is. No layer has free carriers. The defect has the lowest form that a search found near its site, from starts that were built by rule or proposed by learned potentials. It's named as it was built, and its bonds show what it became. Only a few of the added and near atoms have a hole. Most near ones were picked for a bond to an added atom or for the largest change of their potential in our DFT code, so they aren't typical. Each charge has the spin that a search for lower electronic states found in our DFT code, and keeps it with the hole. Of the charges that stayed at the defect, those given are up to three that HSE06 has lowest as the Fermi level crosses the gap of amorphous Si₃N₄, with the one at its top, and the neutral one of a bare O vacancy. None under −4 was tried, and those over +4 only for some impurities and added protons. The defect's own images are removed by that model too, with static permittivities, and its cell is lined up with the clean stack at the far atoms. Each binding energy is calculated as a difference from the same line in a gas, and put on an absolute scale by the measured N 1s at 405.56 eV in NH₃ (as given in Huang, J. Chem. Theory Comput., 20, 7990, 2024). A shift uses no measured value. The valence edge of amorphous Si₃N₄ is its bulk's, at the layer's middle in the clean stack, in each functional's own bands, and a crystal's includes spin–orbit coupling. Its distance from this cell's last filled level is our DFT code's, with r²SCAN's for PBEsol. A measurement from the Fermi level is higher by that level's height over the edge. Against measurements, this study's HSE06 values (r²SCAN's at metals) were off on average by 0.32 eV (28.4%) in 55 shifts of atoms at interfaces or defects (with the right sign in 50 of the 51 of 0.3 eV or more), 0.33 eV (12.1%) in 16 shifts between layers (with the right sign in 16 of the 16 of 0.3 eV or more) and 0.42 eV (42% of a typical shift of 1 eV) in 38 lines counted from another element's or from a metal's Fermi level. Our marks are 25% with nine right signs in ten for each of the first two groups, and 0.5 eV for the third. By those, the first misses. Without GeO₂'s values, whose miss led us to change Ge's PAW file, the first group was 0.29 eV (26.6%) off, and the first misses. 49 more measured values have no calculated one. A measured peak's assignment to a bonding is itself often inferred, and some were measured on another shell, as Ga's and Ge's 3d. As a test of the frozen core, HSE06's shifts between gas molecules were set against all-electron ΔSCF in PySCF: N 1s was, on average over 5 shifts, 0.07 eV (2%) off. Each value is one atom's, in one small model, and atoms of one bonding differ by a few tenths of an eV in a glass. The core is frozen but for the hole."], "members": [{"member": "a dangling bond on Si, backed by three N, with B in place of the Si (built at H91 and Si90), 6.6 Å into the amorphous Si₃N₄ from interface 1: N49, 3.3 Å from the defect's centre, with bonds to three Si", "HSE06": -0.03, "r²SCAN": -0.03, "PBEsol": -0.03}, {"member": "a dangling bond on Si, backed by three N, with B in place of the Si (built at H91 and Si90), 6.6 Å into the amorphous Si₃N₄ from interface 1: N7, bonded to the added B, with bonds to two Si and one B", "HSE06": 0.04, "r²SCAN": 0.03, "PBEsol": 0.04}, {"member": "a dangling bond on Si, backed by three N, with Sb in place of the Si (built at H91 and Si90), 6.6 Å into the amorphous Si₃N₄ from interface 2: N7, bonded to the added Sb, with bonds to two Si and one Sb", "HSE06": -0.55, "r²SCAN": -0.57, "PBEsol": -0.54}], "agreement": {"margin": 0.1, "all methods": {"on_each_member's_sign": {"agree": 1, "disagree": 0, "too_close_to_tell": 2}, "on_each_pair's_order": {"agree": 2, "disagree": 0, "too_close_to_tell": 1}}, "r²SCAN against HSE06": {"on_each_member's_sign": {"agree": 1, "disagree": 0, "too_close_to_tell": 2}, "on_each_pair's_order": {"agree": 2, "disagree": 0, "too_close_to_tell": 1}, "mean_difference": -0.01, "mean_absolute_difference_as_percent_of_the_mean_size": 4.8, "mean_absolute_difference_in_changes_between_members_as_percent_of_their_mean_size": 3.4}, "PBEsol against HSE06": {"on_each_member's_sign": {"agree": 1, "disagree": 0, "too_close_to_tell": 2}, "on_each_pair's_order": {"agree": 2, "disagree": 0, "too_close_to_tell": 1}, "mean_difference": 0.00333, "mean_absolute_difference_as_percent_of_the_mean_size": 1.6, "mean_absolute_difference_in_changes_between_members_as_percent_of_their_mean_size": 1.7}}}, {"quantity": "the change that the defect makes in an atom's N 1s binding energy, in eV, with the defect in charge −2", "methods_and_checks": ["XPS binding energies by ΔSCF in VASP 6.6.1, with plane waves to 420 eV and PAW potentials, in the screened hybrid HSE06, the meta-GGA r²SCAN and the GGA PBEsol, each self-consistent. A binding energy is the total energy with one core electron taken from one atom, less the ground state's, with the atoms held. The valence electrons relax about the hole. The hole is spherical and has no spin, and the other core electrons are frozen, so there are no multiplets, spin–orbit splittings, satellites or widths. The structures were relaxed beforehand in our DFT code's HSE06. The runs have the one k-point (¼, ¼, ¼). The electron leaves the cell, and the hole's periodic images are removed by this study's own solution of Komsa and Pasquarello's model, with the layers' calculated optical permittivities. That leaves a lone hole at its nearest interface, with the thick layer on each side going on for ever, and with any layer of under 8.5 Å between them as it is. No layer has free carriers. The defect has the lowest form that a search found near its site, from starts that were built by rule or proposed by learned potentials. It's named as it was built, and its bonds show what it became. Only a few of the added and near atoms have a hole. Most near ones were picked for a bond to an added atom or for the largest change of their potential in our DFT code, so they aren't typical. Each charge has the spin that a search for lower electronic states found in our DFT code, and keeps it with the hole. Of the charges that stayed at the defect, those given are up to three that HSE06 has lowest as the Fermi level crosses the gap of amorphous Si₃N₄, with the one at its top, and the neutral one of a bare O vacancy. None under −4 was tried, and those over +4 only for some impurities and added protons. The defect's own images are removed by that model too, with static permittivities, and its cell is lined up with the clean stack at the far atoms. Each binding energy is calculated as a difference from the same line in a gas, and put on an absolute scale by the measured N 1s at 405.56 eV in NH₃ (as given in Huang, J. Chem. Theory Comput., 20, 7990, 2024). A shift uses no measured value. The valence edge of amorphous Si₃N₄ is its bulk's, at the layer's middle in the clean stack, in each functional's own bands, and a crystal's includes spin–orbit coupling. Its distance from this cell's last filled level is our DFT code's, with r²SCAN's for PBEsol. A measurement from the Fermi level is higher by that level's height over the edge. Against measurements, this study's HSE06 values (r²SCAN's at metals) were off on average by 0.32 eV (28.4%) in 55 shifts of atoms at interfaces or defects (with the right sign in 50 of the 51 of 0.3 eV or more), 0.33 eV (12.1%) in 16 shifts between layers (with the right sign in 16 of the 16 of 0.3 eV or more) and 0.42 eV (42% of a typical shift of 1 eV) in 38 lines counted from another element's or from a metal's Fermi level. Our marks are 25% with nine right signs in ten for each of the first two groups, and 0.5 eV for the third. By those, the first misses. Without GeO₂'s values, whose miss led us to change Ge's PAW file, the first group was 0.29 eV (26.6%) off, and the first misses. 49 more measured values have no calculated one. A measured peak's assignment to a bonding is itself often inferred, and some were measured on another shell, as Ga's and Ge's 3d. As a test of the frozen core, HSE06's shifts between gas molecules were set against all-electron ΔSCF in PySCF: N 1s was, on average over 5 shifts, 0.07 eV (2%) off. Each value is one atom's, in one small model, and atoms of one bonding differ by a few tenths of an eV in a glass. The core is frozen but for the hole."], "members": [{"member": "a dangling bond on Si, backed by three N, with B in place of the Si (built at H91 and Si90), 6.6 Å into the amorphous Si₃N₄ from interface 1: N49, 3.8 Å from the defect's centre, with bonds to two Si", "note": "With the defect in charge −2, some of its carriers may lie in one of the stack's own traps, and not on the defect."}, {"member": "a dangling bond on Si, backed by three N, with B in place of the Si (built at H91 and Si90), 6.6 Å into the amorphous Si₃N₄ from interface 1: N7, bonded to the added B, with bonds to two Si and one B", "note": "With the defect in charge −2, some of its carriers may lie in one of the stack's own traps, and not on the defect."}, {"member": "a dangling bond on Si, backed by three N, with Sb in place of the Si (built at H91 and Si90), 6.5 Å into the amorphous Si₃N₄ from interface 2: N7, 3.6 Å from the defect's centre, with bonds to three Si", "note": "With the defect in charge −2, the defect has rebonded, and left the site at which it was built.", "HSE06": -2.67, "r²SCAN": -2.63, "PBEsol": -2.47}]}]}